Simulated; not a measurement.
{"formula": "CaIrZnAl", "space_group": "C2/m", "property": "plasma frequency and Fermi velocity", "method": {"name": "r²SCAN", "program": "The DFT code and BoltzTraP2 26.3.1", "known_error": "In our tests on 28 metals, its plasma frequencies missed the measured ones by 13% in the median and were mostly too high, most of all in the magnets Fe and FeSn, at 1.7 and 2.6 times the measured."}, "notes": ["BoltzTraP2 interpolated the bands from 988 irreducible k-points. The sums over the Fermi surface are at 300 K, without spin–orbit coupling. The plasma frequency is Drude's, unscreened. All electrons are taken to have one mean free path λ, which isn't calculated. Correlations that make electrons heavier are left out."], "values": {"plasma_frequency_eV": 3.99, "rms_fermi_velocity_1e5_m_per_s": 4.95, "resistivity_times_mean_free_path_1e-16_ohm_m2": 17.2, "lowest_plasma_frequency_eV": 2.05, "highest_plasma_frequency_eV": 4.97, "resistivity_times_mean_free_path_along_best_axis_1e-16_ohm_m2": 10.6, "resistivity_times_mean_free_path_along_worst_axis_1e-16_ohm_m2": 50.8}, "structure": {"cell": {"a": 10.578, "b": 4.073, "c": 7.284, "beta": 90.26}, "sites": [["Ca", "4i", 0.0562, 0, 0.247], ["Ir", "4i", 0.2221, 0, 0.7422], ["Zn", "4i", 0.3346, 0, 0.0559], ["Al", "4i", 0.3318, 0, 0.4382]], "relaxed_in": "r²SCAN", "starting_structure": "a calculated one from the Open Quantum Materials Database"}, "ground_state": {"method": "r²SCAN", "program": "dft", "energy_above_hull_meV_per_atom": 72, "magnetic_order": "none"}, "notes_on_the_results": {"notes": ["The plasma frequency is 4.97 eV along b, 4.34 at 2° from the normal to the ab plane and 2.05 at 2° from a, with a root mean square of 3.99. On their own k-mesh, these sums have 0.49 states per eV and atom at the Fermi level.", "The resistivity times λ is 10.6 × 10⁻¹⁶ Ω m² along b, 16.6 normal to the ab plane and 50.8 along a, with a harmonic mean of 17.2."]}, "run_times": {"this_property": ["r²SCAN single point with band energies, 5 runs (8 atoms, 288 k-points): from 11 s (bands at 148 k-points) to 18 s (bands at 988 k-points) on 16 vCPUs (AMD EPYC), summing to 66 s.", "BoltzTraP2, band interpolation and Boltzmann transport, 3 runs (8 atoms, 5 bands): from 6 s (148 irreducible k-points) to 7 s (988 irreducible k-points) on 4 vCPUs (AMD EPYC), summing to 19 s.", "Together these used 19 vCPU-minutes."]}}